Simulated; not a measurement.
{"formula": "Tl3Nd2YTe6", "space_group": "C2/m", "property": "Bader charges", "method": {"name": "r²SCAN+rVV10, with Bader's analysis of the density", "program": "our DFT code", "known_error": "In our tests on ten compounds of lanthanides with 4f in the core, our DFT code's charge on the lanthanide was 0.03 to 0.08 e higher than VASP's, and no other element's differed by more."}, "notes": ["A Bader charge is not an oxidation state: in a salt it's usually smaller, and in an alloy it also counts how the atoms share the space.", "Our own script averages the atoms' charges, and gives any maximum of the density on a bond between two like atoms of a non-metal or metalloid to those atoms.", "The values leave out spin–orbit coupling.", "The remaining notes are on the crystal's structure and ground state.", "Nd is calculated as trivalent, with its 4f electrons held in the core, so their moment and levels are left out. Its PAW file is pslibrary's, regenerated with an added f projector that was set by agreement with VASP.", "Without spin–orbit coupling, a narrow gap in r²SCAN+rVV10 of a compound of Sb, Te, Hg or Tl can be too wide as well as too narrow.", "With spin–orbit coupling a gap in r²SCAN+rVV10 is usually too narrow, so it needn't be nearer the real one than the gap without.", "The ground state's values with spin–orbit coupling are our DFT code's without it, plus the changes that VASP finds in r²SCAN, since our DFT code can't add it with our PAW files that hold 4f electrons in the core."], "caution": "The crystal's structure or ground state is in some doubt; see the notes after the results.", "structure": {"cell": {"a": 7.78, "b": 13.473, "c": 8.485, "beta": 107.79}, "sites": [["Tl", "2a", 0, 0, 0], ["Tl", "4g", 0, 0.3309, 0], ["Nd", "4h", 0, 0.1663, 0.5], ["Y", "2d", 0, 0.5, 0.5], ["Te", "4i", 0.2481, 0, 0.7225], ["Te", "8j", 0.2363, 0.3369, 0.7201]], "relaxed_in": "r²SCAN+rVV10", "starting_structure": "a calculated one from the Alexandria database"}, "values": {"mean_charges_e": {"Tl": 0.5, "Nd": 1.75, "Y": 1.85, "Te": -1.14}, "mean_basin_volumes_Å3": {"Tl": 32.1, "Nd": 21.5, "Y": 16.8, "Te": 44.6}}, "ground_state": {"method": "r²SCAN+rVV10", "program": "our DFT code", "energy_above_hull_meV_per_atom": 2, "magnetic_order_without_4f_moments": "none"}, "notes_on_the_results": {"notes": ["The remaining notes are on the crystal's structure and ground state.", "The ground state's band edges weren't searched for again with spin–orbit coupling, so its gap with that may be too wide."]}, "run_times": {"this_property": ["Our DFT code, r²SCAN+rVV10 single point with Bader charges (12 atoms, 100 k-points): 19 s on 16 vCPUs (Intel Xeon)."]}}